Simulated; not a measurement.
{"formula": "RuOF", "space_group": "P4_2/m", "property": "altermagnetism and spin splitting", "method": {"name": "r²SCAN", "program": "dft", "known_error": "Its classing of a given order agreed with a second analysis for all 137 antiferromagnets in our tests, so it is as sure as the calculated order and structure."}, "notes": ["The remaining notes are on the crystal's structure and ground state.", "r²SCAN can choose the wrong magnetic order, or give one to a crystal that really has none."], "caution": "The crystal's structure or ground state is in some doubt; see the notes after the results.", "structure": {"cell": {"a": 6.662, "c": 3.118}, "sites": [["Ru", "4j", 0.2281, 0.2352, 0], ["O", "4j", 0.244, 0.9524, 0], ["F", "4j", 0.247, 0.5524, 0]], "relaxed_in": "r²SCAN", "starting_structure": "a calculated one from the Alexandria database"}, "values": {"is_altermagnet": false, "largest_spin_moment_within_a_sphere_μB": 0.35, "best_other_order_less_best_altermagnet_meV_per_magnetic_atom": -3.9}, "ground_state": {"method": "r²SCAN", "program": "dft", "energy_above_hull_meV_per_atom": 72, "magnetic_order": "antiferromagnetic"}, "notes_on_the_results": {"notes": ["In the calculated order, spins are parallel out to 3.12 Å, and opposed in all of the Ru–Ru pairs at 3.46 Å and in none at 3.90 Å. The real crystal's pattern can be another.", "It isn't an altermagnet, since a translation takes one spin's atoms to the other's, which makes the two spins' bands the same at every k-point. Of the orders that were searched, the best altermagnet lies 3.9 meV per Ru higher.", "The remaining notes are on the crystal's structure and ground state.", "Without a U, the gap in r²SCAN of a compound with moments on an open d shell can be several times too narrow.", "The ground state leaves out spin–orbit coupling, which is strong on Ru, and can change or remove the moments, and with them the order and any gap."]}}